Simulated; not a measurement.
{"formula": "Mg2Cu3Si", "space_group": "P6_3/mmc", "property": "surface energy and work function", "of": {"face": "(1 0 -1 1)", "terminations": ["half a plane of MgCu, with Si at 0.36 Å beneath it as cut", "half a plane of MgCu, with Mg at 0.67 Å beneath it as cut"]}, "method": {"name": "r²SCAN on a slab", "program": "dft", "known_error": "In our r²SCAN tests, work functions were 0.2 eV too low on average and up to 0.7 (37 faces of 16 crystals), and five elements' mean surface energies within 21% of measurement; compounds' are untested."}, "notes": ["The surface stress is rough: in our test on one face of a metal, it went from 0.8 to 1.9 N/m with the mesh and the thickness.", "The cut leaves half of one plane on each side, and a face that ends in a whole plane can have very different values.", "The slab's two sides differ, so its energy and stress are their means, and any pair of numbers is in the order of the terminations.", "The slab is bare and stoichiometric. A learned potential (PET-OMat) chose its cut and starting positions, from which r²SCAN relaxed it, with its middle held. A reconstruction may have been missed, and no other thickness was tried."], "structure": {"cell": {"a": 4.977, "c": 7.821}, "sites": [["Mg", "4f", "1/3", "2/3", 0.0607], ["Cu", "6h", 0.8316, 0.6632, 0.25], ["Si", "2a", 0, 0, 0]], "relaxed_in": "r²SCAN", "starting_structure": "a calculated one from the Materials Project", "slab": {"atoms": 72, "thickness_A": 11.3, "surface_cell": {"a": 9.27, "b": 9.95, "gamma": 105.6}}}, "values": {"mean_surface_energy_J_per_m2": 1.51, "work_function_eV": [4.31, 3.74], "mean_tensile_surface_stress_averaged_over_directions_N_per_m": 1.2, "outer_atoms_move_out_from_slab_middle_A": [{"Mg": -0.06, "Cu": -0.11}, {"Mg": -0.21, "Cu": -0.24}]}, "ground_state": {"method": "r²SCAN", "program": "dft", "energy_above_hull_meV_per_atom": 0, "magnetic_order": "none"}, "notes_on_the_results": {"notes": ["The cut breaks 28.1 Mg–Cu (2.81 to 2.90 Å), 12.4 Mg–Si (2.91 Å), 9.0 Cu–Cu (2.46 to 2.51 Å), 9.0 Cu–Si (2.44 Å) and 9.0 Mg–Mg (2.96 to 3.03 Å) bonds per nm², for the two new faces together.", "Another cut of this face gives 1.52 J/m², as the mean of its two sides.", "Another cut of this face gives 1.51 J/m²."]}, "run_times": {"this_property": ["The learned potential PET-OMat, first guess at the structure, which DFT may not use (12 atoms): 13 s on 4 vCPUs (AMD EPYC).", "The learned potential PET-OMat, screening and relaxations of candidate slabs, 4 runs (at most 112 atoms): from 69 s (1 face) to 2.6 min (12 faces) on 16 vCPUs, summing to 6.6 min.", "r²SCAN relaxation in a fixed cell, 2 runs (cell with vacuum, 4 steps): 31 s (24 atoms, 64 k-points) and 39 s (36 atoms, 40 k-points) on 4 vCPUs (AMD EPYC 9R45).", "r²SCAN relaxation in a fixed cell, 4 runs (cell with vacuum): from 63 s (36 atoms, 32 k-points, 4 steps) to 2.2 min (72 atoms, 16 k-points, 4 steps) on 16 vCPUs (AMD EPYC), summing to 6.7 min.", "r²SCAN single point, 6 runs: from 17 s (12 atoms, 1,089 k-points) to 4.0 min (24 atoms, 648 k-points) on 4 vCPUs (AMD EPYC), summing to 9.2 min.", "r²SCAN single point, 5 runs: from 30 s (24 atoms, 693 k-points) to 2.9 min (72 atoms, 36 k-points, cell with vacuum) on 16 vCPUs (AMD EPYC), summing to 8.5 min.", "Together these used 6.5 vCPU-hours.", "These runs were for 6 cuts of its faces together."]}}